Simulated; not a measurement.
{"title": "W dissolved in CsCl-type RuSi", "series": ["Guests in CsCl-type RuSi, between the sites", "Guests in CsCl-type RuSi, on the Ru site", "Guests in CsCl-type RuSi, on the Si site", "W in silicides, between the sites", "W in silicides, on a metal's site", "W in silicides, on a non-metal's site"], "method": "Plane-wave PAW DFT in our DFT code, in a neutral periodic cell of the ideal crystal, of fixed size, at 0 K, with no zero-point energy or spin–orbit coupling. The learned potential PET-OMat-S 1.0 proposed starting structures, and gives none of the values. r²SCAN relaxed them with quicker settings: a 2×2×2 k-mesh, a smearing of 0.2 eV, coarser grids, larger cores for a host's late metals, and plane waves that fade out around 390 eV. r²SCAN's energies are single points at those structures, on a 6×6×6 mesh (interpolated from a coarser one) with that cutoff at 450 eV and a search for lower electronic and magnetic states, and are extrapolated from a smearing of 0.1 eV to none. PBEsol, RPBE and optB86b-vdW gave single points on the coarse mesh, with spin only where r²SCAN has moments and with those structures stretched to each one's own lattice, and take r²SCAN's correction for the mesh.", "definitions": "A solution energy is that of putting one guest atom in the crystal, and is positive where that costs energy. The guest comes from body-centred cubic W. A removed host atom goes to a reservoir at either of two limits. Each is where the host meets that pure element (hexagonal close-packed Ru; diamond-cubic Si) or, if that comes first, where the other element's vacancies cost nothing. Each method has its own limits, which are named as in r²SCAN. These are outer bounds, which ignore antisites, the host's other compounds and any that the guest would form. A relaxation volume is by how much the defect would swell a free crystal, from the cell's pressure. The strain energy is roughly what that swelling would take off the solution energy, and hasn't been taken off. A route's highest saddle includes the making of any vacancy, and so is its activation energy in equilibrium, along its easiest direction. Routes and sites that aren't listed aren't compared, and may be lower.", "known_errors": "These solution energies haven't been checked against measurements. Interstitials' barriers in compounds haven't been checked against measurements. In compounds, activation energies were on average 51% off the measured ones, and 9 of 10 were too high. That misses our mark for the values. In tests, a final mesh 1.6 times as dense moved 9 solution energies by 0.03 eV on average (0.9% of their size, and 0.06 eV at most). Cells of twice the size moved 15 solution energies by 0.05 eV on average (1.4% of their size, and 0.19 eV at most). VASP in our DFT code's place moved 9 solution energies by 0.01 eV on average (0.3% of their size, and 0.03 eV at most).", "doubts": ["Some of these results are doubtful; see the notes after them."], "host": {"name": "CsCl-type RuSi", "structure": "CsCl type", "space_group": "Pm-3m (221)", "r²SCAN lattice constants, Å": [2.914, 2.914, 2.914], "r²SCAN bulk modulus, GPa": 279, "supercell": "108 sites, at least 12.36 Å from their images", "formation energy, eV per atom": {"r²SCAN": -0.65, "PBEsol": -0.71, "RPBE": -0.6, "optB86b-vdW": -0.59}, "r²SCAN mean Bader charges, e": {"Ru": -0.78, "Si": 0.78}, "r²SCAN chemical potentials, in eV from the pure elements'": {"Si-rich": {"Ru": -1.3, "Si": 0.0}}}, "sites": {"on the Ru site": {"solution energy, eV": {"against pure Ru": {"r²SCAN": 1.52, "PBEsol": 1.4, "RPBE": 1.41, "optB86b-vdW": 1.35}, "Ru-rich (where Si vacancies cost nothing)": {"PBEsol": 0.89, "RPBE": 0.68, "optB86b-vdW": 0.78}, "Si-rich": {"r²SCAN": 0.22, "PBEsol": -0.03, "RPBE": 0.21, "optB86b-vdW": 0.17}}, "in r²SCAN": {"guest's nearest atoms' distances, Å": {"Si": [2.52, 2.52, 2.52, 2.52, 2.52, 2.52, 2.53, 2.53], "Ru": [2.98, 2.98, 2.98, 2.98, 2.98, 2.98]}, "guest's Bader charge, e": -0.06, "guest's Bader volume, Å³": 14.7, "guest's moment, μB": 0.0, "relaxation volume, Å³": 2.3, "those distances in the perfect crystal, Å": {"Si": [2.52, 2.52, 2.52, 2.52, 2.52, 2.52, 2.52, 2.52], "Ru": [2.91, 2.91, 2.91, 2.91, 2.91, 2.91]}, "guest's distance from the site, Å": 0.0, "largest move of a host atom, Å": 0.07, "strain energy of the fixed cell, eV": 0.0, "atoms around the guest (x y z from it, Å)": "Si -1.46 -1.46 1.45; Si 1.46 -1.46 1.45; Si -1.46 1.46 1.45; Si 1.46 1.46 1.45; Si -1.46 -1.46 -1.46; Si 1.46 -1.46 -1.46; Si -1.46 1.46 -1.46; Si 1.46 1.46 -1.46; Ru 0.00 0.00 2.98; Ru 2.98 0.00 0.00; Ru -2.98 0.00 0.00; Ru 0.00 2.98 0.00; Ru 0.00 -2.98 0.00; Ru 0.00 0.00 -2.98"}}, "on the Si site": {"solution energy, eV": {"against pure Si": {"r²SCAN": 2.83, "PBEsol": 3.04, "RPBE": 2.73, "optB86b-vdW": 2.78}, "Ru-rich (where Si vacancies cost nothing)": {"r²SCAN": 2.56, "PBEsol": 2.12, "RPBE": 2.26, "optB86b-vdW": 2.18}, "Si-rich": {"r²SCAN": 2.83, "PBEsol": 3.04, "RPBE": 2.73, "optB86b-vdW": 2.78}}, "agreement": "r²SCAN, PBEsol, RPBE and optB86b-vdW put its value against pure Si from 2.73 to 3.04 eV, a spread of 11% of r²SCAN's value.", "in r²SCAN": {"guest's nearest atoms' distances, Å": {"Ru": [2.56, 2.56, 2.56, 2.56, 2.56, 2.56, 2.56, 2.56], "Si": [2.93, 2.93, 2.94, 2.94, 2.94, 2.94]}, "guest's Bader charge, e": 1.05, "guest's Bader volume, Å³": 12.1, "guest's moment, μB": 0.0, "relaxation volume, Å³": 7.6, "those distances in the perfect crystal, Å": {"Ru": [2.52, 2.52, 2.52, 2.52, 2.52, 2.52, 2.52, 2.52], "Si": [2.91, 2.91, 2.91, 2.91, 2.91, 2.91]}, "guest's distance from the site, Å": 0.0, "largest move of a host atom, Å": 0.04, "strain energy of the fixed cell, eV": 0.04, "atoms around the guest (x y z from it, Å)": "Ru -1.48 -1.48 -1.48; Ru -1.48 1.48 1.48; Ru 1.48 -1.48 1.48; Ru -1.48 -1.48 1.48; Ru 1.48 1.48 -1.48; Ru -1.48 1.48 -1.48; Ru 1.48 -1.48 -1.48; Ru 1.48 1.48 1.48; Si 0.00 0.00 -2.93; Si 0.00 0.00 2.93; Si -2.94 0.00 0.00; Si 0.00 -2.94 0.00; Si 0.00 2.94 0.00; Si 2.94 0.00 0.00"}}, "added, as an interstitial": {"solution energy, eV": {"r²SCAN": 8.4, "PBEsol": 8.3, "RPBE": 7.59, "optB86b-vdW": 7.71}, "agreement": "r²SCAN, PBEsol, RPBE and optB86b-vdW put it from 7.59 to 8.40 eV, a spread of 10% of r²SCAN's value.", "in r²SCAN": {"form": "The guest is on a site of Si, 0.36 Å from its centre. Empty or shared site: Si (2.6 Å from the guest). An atom of Si (2.5 Å from the guest) lies off the sites, 2.19 Å from an atom of Si. An atom of Si (2.5 Å from the guest) lies off the sites, 2.19 Å from an atom of Si.", "guest's nearest atoms' distances, Å": {"Si": [2.5, 2.5, 2.77, 2.78, 3.08, 3.08, 3.17], "Ru": [2.61, 2.61, 2.61, 2.61, 2.77, 2.77, 2.77, 2.78]}, "guest's moment, μB": 0.0, "relaxation volume, Å³": 31.4, "atoms around the guest (x y z from it, Å)": "Si 0.00 -1.08 2.25; Si 0.00 1.11 2.24; Ru 1.89 -1.49 1.01; Ru -1.89 -1.49 1.01; Ru -1.89 1.49 1.01; Ru 1.89 1.49 1.01; Si 0.00 2.76 -0.22; Ru -1.50 -1.45 -1.83; Ru 1.50 -1.45 -1.83; Ru 1.50 1.46 -1.83; Ru -1.50 1.45 -1.83; Si 0.00 -2.77 -0.23; Si -3.05 0.00 -0.44; Si 3.05 0.00 -0.44; Si 0.00 0.00 -3.17", "strain energy of the fixed cell, eV": 0.64}}}, "compared": {"Ru-rich (where Si vacancies cost nothing)": {"lowest of these sites": {"r²SCAN": "Ru site", "PBEsol": "Ru site", "RPBE": "Ru site", "optB86b-vdW": "Ru site"}, "each route's highest saddle over the guest on its lowest site, eV": {"as an interstitial": {"r²SCAN": 9.46, "PBEsol": 8.85, "RPBE": 8.24, "optB86b-vdW": 8.33}, "by Ru vacancies": {"r²SCAN": 4.86, "PBEsol": 5.27, "RPBE": 4.58, "optB86b-vdW": 4.91}, "by Si vacancies": {"r²SCAN": 5.48, "PBEsol": 4.63, "RPBE": 4.56, "optB86b-vdW": 4.39}}, "lowest of these routes": {"r²SCAN": "by Ru vacancies", "PBEsol": "by Si vacancies", "RPBE": "by Si vacancies", "optB86b-vdW": "by Si vacancies"}}, "Si-rich": {"lowest of these sites": {"r²SCAN": "Ru site", "PBEsol": "Ru site", "RPBE": "Ru site", "optB86b-vdW": "Ru site"}, "each route's highest saddle over the guest on its lowest site, eV": {"as an interstitial": {"r²SCAN": 9.73, "PBEsol": 9.77, "RPBE": 8.71, "optB86b-vdW": 8.93}, "by Ru vacancies": {"r²SCAN": 4.59, "PBEsol": 4.35, "RPBE": 4.11, "optB86b-vdW": 4.31}, "by Si vacancies": {"r²SCAN": 6.29, "PBEsol": 7.39, "RPBE": 5.97, "optB86b-vdW": 6.19}}, "lowest of these routes": {"r²SCAN": "by Ru vacancies", "PBEsol": "by Ru vacancies", "RPBE": "by Ru vacancies", "optB86b-vdW": "by Ru vacancies"}}}, "notes_on_the_results": {"doubts": ["In r²SCAN the guest and a vacancy on the Ru sites still repel by 0.21 eV when 5.05 Å apart. If that comes from the cell's size, that site's solution, binding and activation energies are off by up to as much.", "In r²SCAN the guest and a vacancy on the Si sites still attract by 0.49 eV when 5.05 Å apart. If that comes from the cell's size, that site's solution, binding and activation energies are off by up to as much.", "The route by Ru vacancies has doubts, which its own record lists.", "The route by Si vacancies has doubts, which its own record lists."]}, "run_times": ["r²SCAN relaxation of the perfect supercell, in our DFT code (108 atoms): 90 s on 16 vCPUs (Intel Xeon).", "r²SCAN single points at the full cutoff, on the fine mesh with a search for lower electronic states, and on the coarse mesh, in our DFT code, 9 runs (108 to 109 atoms): 40 to 61 s each on one H100.", "single points in PBEsol, RPBE, optB86b-vdW, in our DFT code, 4 runs (108 to 109 atoms): 11 to 29 s each on one H100.", "relaxations of a reference crystal or molecule in each functional, in our DFT code, 8 runs (1 to 8 atoms): 5 to 13 s each on 8 vCPUs (AMD EPYC).", "a search for single sites' forms with the learned potential PET-OMat-S 1.0, which only proposes structures, 2 runs (108 atoms): 47 to 49 s each on 4 vCPUs (AMD EPYC).", "r²SCAN relaxations of one site, in our DFT code, 2 runs (108 atoms): 96 to 110 s each on 8 vCPUs (AMD EPYC 9755).", "a search for forms and paths with the learned potential PET-OMat-S 1.0, which only proposes structures, 2 runs (109 atoms): 1,341 to 1,812 s each on 8 vCPUs (AMD EPYC).", "a stretch of the search for the lowest path, which is many r²SCAN relaxations and elastic bands, in our DFT code (109 atoms): 920 s on one H100."]}